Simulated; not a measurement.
{"formula": "Bi10Te3", "space_group": "R-3m", "property": "Raman spectrum", "method": {"name": "harmonic modes at Γ, from force constants by displacements in r²SCAN+rVV10", "program": "The DFT code, with our own scripts for the modes and their symmetries", "known_error": "In our tests on 8 metals, half of 23 measured Raman lines were met within 2.1%, but three were 13 to 15% off."}, "notes": ["Only a few kinds of bond are examined in naming a mode's motion, so it may also stretch others.", "The lines' areas aren't calculated.", "The k-points can move a metal's low modes far: in our tests a denser mesh raised one by half in one metal, and made a large imaginary one real in another.", "The vibrations are calculated without spin–orbit coupling, which can shift them with such heavy atoms."], "caution": "Some of these results are doubtful; see the notes after them.", "structure": {"cell": {"a": 4.479, "c": 79.281}, "sites": [["Bi", "6c", 0, 0, 0.0784], ["Bi", "6c", 0, 0, 0.151], ["Bi", "6c", 0, 0, 0.2344], ["Bi", "6c", 0, 0, 0.3083], ["Bi", "6c", 0, 0, 0.4638], ["Te", "3a", 0, 0, 0], ["Te", "6c", 0, 0, 0.3795]], "relaxed_in": "r²SCAN+rVV10", "starting_structure": "a calculated one, made by putting other elements into a structure from the Materials Project or the Crystallography Open Database and relaxing it with the learned potential PET-OMat"}, "values": {"lines_allowed_by_symmetry": 12, "strongest_line_cm-1": null, "strongest_line_percent_of_area": null, "strongest_line_efficiency_1e-9_per_cm_per_sr": null, "total_efficiency_1e-9_per_cm_per_sr": null, "lines": [{"frequency_cm-1": 19, "symmetry": "Eg", "kinetic_energy_and_motion": "Bi 99%"}, {"frequency_cm-1": 25, "symmetry": "A1g", "kinetic_energy_and_motion": "Bi 98%"}, {"frequency_cm-1": 32, "symmetry": "Eg", "kinetic_energy_and_motion": "Bi 98%"}, {"frequency_cm-1": 39, "symmetry": "Eg", "kinetic_energy_and_motion": "Bi 74%, Te 26%"}, {"frequency_cm-1": 46, "symmetry": "A1g", "kinetic_energy_and_motion": "Bi 98%; stretches Bi–Bi"}, {"frequency_cm-1": 59, "symmetry": "A1g", "kinetic_energy_and_motion": "Bi 58%, Te 42%; stretches Bi–Te"}, {"frequency_cm-1": 93, "symmetry": "Eg", "kinetic_energy_and_motion": "Bi 60%, Te 40%; stretches Bi–Te and Bi–Bi"}, {"frequency_cm-1": 100, "symmetry": "Eg", "kinetic_energy_and_motion": "Bi 70%, Te 30%; stretches Bi–Bi"}, {"frequency_cm-1": 110, "symmetry": "Eg", "kinetic_energy_and_motion": "Bi 99%; stretches Bi–Bi"}, {"frequency_cm-1": 119, "symmetry": "A1g", "kinetic_energy_and_motion": "Bi 100%; stretches Bi–Bi"}, {"frequency_cm-1": 125, "symmetry": "A1g", "kinetic_energy_and_motion": "Bi 99%; stretches Bi–Bi"}, {"frequency_cm-1": 135, "symmetry": "A1g", "kinetic_energy_and_motion": "Te 53%, Bi 47%; stretches Bi–Te"}], "optical_modes_by_where_symmetry_allows_them": {"Raman": "6A1g + 6Eg", "infrared": "6A2u + 6Eu"}}, "ground_state": {"method": "r²SCAN+rVV10", "program": "dft", "energy_above_hull_meV_per_atom": 6, "magnetic_order": "none"}, "notes_on_the_results": {"notes": ["In r²SCAN+rVV10 the crystal has no gap, so any laser would be in resonance.", "The lowest frequency is too near zero to tell whether the crystal would distort, since for such a vibration a real one under 20 cm⁻¹ can't be told from an imaginary one.", "A separate calculation of its harmonic spectrum, by frozen waves, found no imaginary mode at its own wavevectors.", "The remaining notes are on the crystal's structure and ground state.", "The ground state's bands, in r²SCAN+rVV10, touch or overlap only slightly, and that functional can close a real gap."]}, "run_times": {"this_property": ["r²SCAN+rVV10 finite-difference Γ-point phonons with their ground state (13 atoms, 256 k-points): 21 min on 16 vCPUs (Intel Xeon)."]}}